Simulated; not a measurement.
{"formula": "BaYbPBr", "space_group": "R3m", "property": "magnetic ground state among collinear orders", "method": {"name": "r²SCAN+rVV10", "program": "dft", "known_error": "On compounds of Ce, Yb and the actinides in our tests, it told rightly whether a magnet has a net moment or is an antiferromagnet in 29 of 41, and gave moments to 30 of 43 that have no magnetic order. Its competing phases and elements may have used any of our builds. Put on one zero, their energies agreed within 0.13 meV per atom in nine of ten, but about one magnetic run in fifty ended in another state."}, "notes": ["The moments are spins alone, and a site's is that within a sphere whose radius is about 0.4 of its atom's shortest bond.", "The values with spin–orbit coupling rest on a further run, with no atom moved and the spins started along c. All the others leave it out.", "r²SCAN binds trivalent Yb too weakly, by about 0.6 eV for each Yb atom beyond its usual error, and divalent YbCl₂ by 0.4, in our tests against measurement."], "caution": "Some of these results are doubtful; see the notes after them.", "values": {"magnetic_order": "ferromagnetic", "kind_of_order_is_decided_in_this_method": false, "net_moment_μB_per_formula_unit": 0.08, "magnetisation_T": 0.007, "site_moments_μB": {"Yb": 0.09}, "spin_polarisation_at_fermi_level_percent": -80, "with_spin_orbit": {"net_spin_moment_μB_per_formula_unit": 0.1}, "without_it_on_the_same_k_points": {"net_spin_moment_μB_per_formula_unit": 0.06}, "list_of_orders": [{"order": "parallel spins", "energy_meV_per_magnetic_atom": 0}, {"order": "no moments", "energy_meV_per_magnetic_atom": 1.4}]}, "structure": {"cell": {"a": 4.339, "c": 22.158}, "sites": [["Ba", "3a", 0, 0, 0], ["Yb", "3a", 0, 0, 0.4759], ["P", "3a", 0, 0, 0.7504], ["Br", "3a", 0, 0, 0.2287]], "relaxed_in": "r²SCAN+rVV10", "starting_structure": "a calculated one from the Open Quantum Materials Database"}, "ground_state": {"method": "r²SCAN+rVV10", "program": "dft", "energy_above_hull_meV_per_atom": 94}, "notes_on_the_results": {"notes": ["By their coarse meshes of k-points, the list's energies can be several meV off.", "The polarisation is averaged over about 0.1 eV, and is negative since it favours the minority spin.", "The magnetic order is undecided, since no order with opposed spins was tried. The values are for parallel spins. DFT often gives a metal weak moments that the real one lacks, so this one's may not be real.", "This is the lowest state found from two collinear starts. The list's distances and energies, per Yb, are from rougher runs with fewer k-points, on the structure relaxed from parallel spins. With the two compared states relaxed and with the full k-points, the best other state lies 0.7 meV per Yb higher.", "r²SCAN puts ytterbium's filled 4f states too high, which often closes a gap, and then makes its magnetic order and spin polarisation unreliable. In that functional the crystal's electrons nearly fill whole bands, so the real one may well be a semiconductor.", "Spin–orbit coupling takes the ground state's density of states at the Fermi level from 0.79 to 0.35 per eV per atom. So large a change may come from a sharp peak, and is then unreliable.", "Its moment on Yb probably comes from its 4f states lying too high, since divalent Yb has none."]}}